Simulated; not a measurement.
{"material": "amorphous AlBO₃ on InAs", "family": "amorphous insulators on silicon, germanium and other cubic channels", "design": {"channel": "InAs", "host": "B", "guest": "Al", "share": 0.5, "nitrogen": 0}, "what": "one periodic stack of amorphous AlBO₃ and InAs(001), with two interfaces", "formula": "Al38In48As40B38O126", "method": "A stack is periodic, with two abrupt interfaces on InAs(001), and has no native oxide, interlayer, hydrogen or fixed charge. Both of the channel's faces end in In. The insulator has just enough extra anions to take the electrons of the faces' cut bonds. The insulator was melted and quenched between the faces by the learned potential PET-MAD, with every mass set to 25 u, under restraints that keep the channel whole, its back bonds free of anions, the anions apart and the film unpolarised. Then r²SCAN relaxed it for up to about eight steps at one k-point, with the channel's inner planes held, and lined up the two sides by the potentials at their atoms. The insulator's edges are medians over 6 cells of the glass alone, which PET-MAD quenched and r²SCAN relaxed. They are from PBE0 with 1/ε∞ of exact exchange, in one snapshot of PET-MAD's zero-point and 300 K vibrations. The channel's edges are HSE06's at r²SCAN's lattice, with the valence edge raised as spin–orbit coupling raises r²SCAN's. The code is our DFT code, but for the channel's lattice and spin–orbit shift and the glass's ε∞, which are VASP's.", "check_against_measurements": {"summary": "This method failed its check, against internal photoemission from one group on 12 channels and photoemission from seven groups on silicon. Between channels, a change in the insulator's conduction edge over the channel's valence edge was 0.68 eV off (root mean square), where 0.5 was allowed and predicting no change gives 0.70. A change of insulator was 0.69 eV off for electrons, against 0.64, and 0.87 for holes, against 0.92. Without silica, both were about twice as far off as predicting no change. Against internal photoemission, the conduction edges of insulators other than silica lay 0.5 eV too low on silicon, on average, and 0.5 eV too high on germanium. Barriers for holes were 0.7 eV too high on average, and Al₂O₃'s and HfO₂'s on silicon 0.9 to 2.3 eV too high. Nine of the alloy channels weren't compared, SiGe among them. The channel's gap, which the barrier for electrons subtracts, is unchecked, as are the density, the permittivity and the bonds.", "properties": {}}, "caveats": ["The potential feels no long-range field, and it sets where the ions near the interface end up, and so the interface's dipole. Melting eight pairs again in r²SCAN moved their mean barriers by up to 0.7 eV, and the standard errors leave that out.", "A stack has a gap if r²SCAN gives it over 0.3 eV at its one k-point. The others are averaged in, and the mean is unsound if they are the majority.", "By our own rule, a cell is partly crystallised if its cations' strongest Bragg peak is over half a perfect crystal's. Glassy ones have 0.15 to 0.4 of it, and some lie between.", "The hybrid's gaps of these glasses can miss those of real films by about 2 eV either way. Silica's is 9.9 eV against a measured 8.9 (Afanas'ev and Stesmans, 2000)."], "against_photoemission": "This very pair wasn't compared. In the check's Al₂O₃ on InAs, the insulator's conduction edge over the channel's valence edge is 0.26 eV above one group's measured value, and the barrier for holes is 0.80 eV above what follows from that group's gap of the insulator. This design may miss by another amount.", "this_stack": {"electron_barrier_ev": 4.814, "hole_barrier_ev": 3.429, "r2scan_gap_at_one_k_point_ev": 1.215}, "mean_of_all_stacks": {"electron_barrier_ev": 4.861, "hole_barrier_ev": 3.383, "percent_with_a_gap": 100.0}, "partly_crystallised": false, "strongest_bragg_peak_of_the_cations": 0.136, "mean_atom_of_the_channel_faces": {"bonds_to_insulator_anions": 2.438, "bonds_to_insulator_cations": 0.188, "bonds_along_the_face": 0.0, "share_with_under_four_bonds": 0.0}, "largest_force_left_ev_angstrom": 0.121, "quench_ps": 14.7, "structure_from_learned_potential": {"lattice_angstrom": [[12.219, 0.0, 0.0], [0.0, 12.219, 0.0], [0.0, 0.0, 34.136]], "sites_fractional": [["In", 0.9943, 0.0248, 0.4439], ["In", 0.2471, 0.2095, 0.4515], ["In", 0.0175, 0.5002, 0.436], ["In", 0.228, 0.7531, 0.4486], ["In", 0.5451, 0.0355, 0.4291], ["In", 0.7366, 0.2576, 0.4331], ["In", 0.4504, 0.468, 0.4627], ["In", 0.7733, 0.7707, 0.4431], ["As", 0.1388, 0.3587, 0.4018], ["As", 0.3784, 0.1318, 0.3976], ["As", 0.1233, 0.8875, 0.4022], ["As", 0.3663, 0.6192, 0.4095], ["As", 0.6055, 0.3982, 0.403], ["As", 0.8697, 0.1298, 0.3963], ["As", 0.6345, 0.8682, 0.3971], ["As", 0.8776, 0.6253, 0.4004], ["In", 0.004, 0.2542, 0.3562], ["In", 0.2519, 1.0, 0.3565], ["In", 0.0045, 0.7551, 0.3576], ["In", 0.2515, 0.4987, 0.3588], ["In", 0.5053, 0.2613, 0.3561], ["In", 0.7523, 0.9988, 0.3539], ["In", 0.4929, 0.7395, 0.3594], ["In", 0.7474, 0.5011, 0.3575], ["As", 0.125, 0.125, 0.3132], ["As", 0.375, 0.375, 0.3132], ["As", 0.125, 0.625, 0.3132], ["As", 0.375, 0.875, 0.3132], ["As", 0.625, 0.125, 0.3132], ["As", 0.875, 0.375, 0.3132], ["As", 0.625, 0.625, 0.3132], ["As", 0.875, 0.875, 0.3132], ["In", 0.0, 0.0, 0.2685], ["In", 0.25, 0.25, 0.2685], ["In", 0.0, 0.5, 0.2685], ["In", 0.25, 0.75, 0.2685], ["In", 0.5, 0.0, 0.2685], ["In", 0.75, 0.25, 0.2685], ["In", 0.5, 0.5, 0.2685], ["In", 0.75, 0.75, 0.2685], ["As", 0.125, 0.375, 0.2237], ["As", 0.375, 0.125, 0.2237], ["As", 0.125, 0.875, 0.2237], ["As", 0.375, 0.625, 0.2237], ["As", 0.625, 0.375, 0.2237], ["As", 0.875, 0.125, 0.2237], ["As", 0.625, 0.875, 0.2237], ["As", 0.875, 0.625, 0.2237], ["In", 0.0, 0.25, 0.179], ["In", 0.25, 0.0, 0.179], ["In", 0.0, 0.75, 0.179], ["In", 0.25, 0.5, 0.179], ["In", 0.5, 0.25, 0.179], ["In", 0.75, 0.0, 0.179], ["In", 0.5, 0.75, 0.179], ["In", 0.75, 0.5, 0.179], ["As", 0.125, 0.125, 0.1342], ["As", 0.375, 0.375, 0.1342], ["As", 0.125, 0.625, 0.1342], ["As", 0.375, 0.875, 0.1342], ["As", 0.625, 0.125, 0.1342], ["As", 0.875, 0.375, 0.1342], ["As", 0.625, 0.625, 0.1342], ["As", 0.875, 0.875, 0.1342], ["In", 0.0061, 0.9981, 0.0889], ["In", 0.243, 0.2503, 0.0884], ["In", 0.0008, 0.5049, 0.0876], ["In", 0.2447, 0.7517, 0.0878], ["In", 0.5024, 0.9961, 0.0907], ["In", 0.7539, 0.2461, 0.0923], ["In", 0.4954, 0.5041, 0.0934], ["In", 0.7561, 0.7476, 0.0886], ["As", 0.1188, 0.3749, 0.042], ["As", 0.371, 0.1139, 0.0467], ["As", 0.1343, 0.8848, 0.0419], ["As", 0.3661, 0.6089, 0.0463], ["As", 0.6314, 0.3859, 0.0551], ["As", 0.8705, 0.119, 0.0476], ["As", 0.6284, 0.8728, 0.0438], ["As", 0.8812, 0.6334, 0.0397], ["In", 0.9578, 0.2727, 0.0036], ["In", 0.2913, 0.9719, 0.9947], ["In", 0.0109, 0.7638, 0.9946], ["In", 0.2694, 0.4692, 0.9967], ["In", 0.5143, 0.2447, 0.0177], ["In", 0.7347, 0.0179, 0.0001], ["In", 0.5113, 0.7189, 0.0099], ["In", 0.745, 0.4995, 0.0041], ["O", 0.8325, 0.6308, 0.6052], ["O", 0.861, 0.4253, 0.6914], ["B", 0.5731, 0.4462, 0.6936], ["B", 0.4505, 0.4488, 0.8862], ["O", 0.8548, 0.3389, 0.4645], ["O", 0.0449, 0.1707, 0.9708], ["O", 0.9645, 0.4615, 0.4971], ["O", 0.4119, 0.3637, 0.9874], ["B", 0.9033, 0.3612, 0.4976], ["B", 0.1685, 0.803, 0.7017], ["O", 0.1321, 0.9133, 0.7004], ["O", 0.6499, 0.9725, 0.6175], ["O", 0.7828, 0.0035, 0.9365], ["O", 0.0355, 0.6146, 0.5309], ["B", 0.2799, 0.2776, 0.7887], ["O", 0.285, 0.3734, 0.6908], ["O", 0.2085, 0.3109, 0.5366], ["O", 0.8109, 0.3519, 0.9806], ["O", 0.0277, 0.0899, 0.7301], ["O", 0.0159, 0.2862, 0.5892], ["Al", 0.5221, 0.4342, 0.6084], ["O", 0.9723, 0.4613, 0.5662], ["Al", 0.368, 0.4989, 0.6907], ["O", 0.4414, 0.9228, 0.5412], ["O", 0.3688, 0.0657, 0.9442], ["O", 0.0933, 0.1612, 0.4705], ["Al", 0.2656, 0.2523, 0.6639], ["Al", 0.0786, 0.621, 0.7506], ["O", 0.4375, 0.8586, 0.7779], ["O", 0.8518, 0.6551, 0.6736], ["O", 0.0708, 0.5075, 0.7201], ["O", 0.5658, 0.3579, 0.4981], ["O", 0.1838, 0.9772, 0.9466], ["O", 0.492, 0.4581, 0.6597], ["O", 0.0922, 0.3129, 0.7221], ["Al", 0.7594, 0.7697, 0.6808], ["O", 0.0285, 0.9856, 0.5037], ["O", 0.8649, 0.1936, 0.7807], ["O", 0.8874, 0.9542, 0.7507], ["O", 0.9529, 0.1319, 0.8379], ["Al", 0.1096, 0.6734, 0.8235], ["O", 0.4193, 0.6531, 0.6757], ["O", 0.624, 0.1574, 0.4615], ["O", 0.9666, 0.0037, 0.913], ["Al", 0.3922, 0.0471, 0.5133], ["B", 0.2728, 0.3791, 0.5155], ["O", 0.4053, 0.4907, 0.5857], ["Al", 0.8689, 0.5954, 0.796], ["O", 0.7711, 0.457, 0.8692], ["O", 0.4468, 0.1717, 0.5206], ["Al", 0.3062, 0.5342, 0.7836], ["O", 0.3496, 0.0295, 0.8675], ["O", 0.9052, 0.4771, 0.8202], ["Al", 0.3501, 0.7928, 0.8108], ["O", 0.3999, 0.8473, 0.8545], ["B", 0.7535, 0.0941, 0.9085], ["Al", 0.0307, 0.0487, 0.8652], ["B", 0.3009, 0.4978, 0.5697], ["O", 0.8519, 0.2974, 0.8402], ["O", 0.7871, 0.9005, 0.6633], ["O", 0.2671, 0.0552, 0.4908], ["B", 0.4731, 0.2016, 0.6215], ["Al", 0.7814, 0.5967, 0.8781], ["O", 0.9101, 0.8861, 0.9667], ["Al", 0.7078, 0.6977, 0.6003], ["B", 0.7407, 0.9179, 0.6283], ["O", 0.2892, 0.5419, 0.7322], ["B", 0.0522, 0.3057, 0.6324], ["B", 0.4858, 0.8517, 0.9487], ["O", 0.9569, 0.9166, 0.5956], ["O", 0.6904, 0.8387, 0.8035], ["O", 0.6328, 0.7033, 0.5552], ["O", 0.4878, 0.9763, 0.4814], ["Al", 0.6621, 0.091, 0.7168], ["O", 0.1076, 0.7418, 0.7255], ["Al", 0.5567, 0.6231, 0.658], ["O", 0.6203, 0.409, 0.5643], ["B", 0.657, 0.7459, 0.5183], ["O", 0.6831, 0.6542, 0.9091], ["O", 0.8837, 0.8175, 0.542], ["O", 0.7677, 0.1947, 0.9228], ["B", 0.8882, 0.9569, 0.938], ["O", 0.37, 0.2524, 0.8097], ["O", 0.2064, 0.5128, 0.5883], ["O", 0.1974, 0.7952, 0.8156], ["O", 0.0525, 0.6647, 0.9392], ["B", 0.0129, 0.6491, 0.9003], ["B", 0.245, 0.9354, 0.5995], ["O", 0.7771, 0.6725, 0.8298], ["O", 0.0793, 0.7723, 0.4954], ["Al", 0.136, 0.0752, 0.5113], ["O", 0.1391, 0.1096, 0.8936], ["B", 0.132, 0.8922, 0.8157], ["O", 0.9085, 0.3036, 0.5321], ["O", 0.8914, 0.8786, 0.4608], ["O", 0.1638, 0.2564, 0.6267], ["O", 0.7628, 0.268, 0.6217], ["Al", 0.7939, 0.5408, 0.7049], ["O", 0.6334, 0.6134, 0.9767], ["O", 0.5212, 0.9958, 0.8355], ["Al", 0.6716, 0.2685, 0.5846], ["Al", 0.5772, 0.2097, 0.5076], ["O", 0.4927, 0.5428, 0.8731], ["B", 0.516, 0.4466, 0.7627], ["B", 0.5842, 0.0443, 0.6374], ["O", 0.5863, 0.3496, 0.9567], ["O", 0.3235, 0.7863, 0.4936], ["O", 0.1559, 0.103, 0.56], ["O", 0.6193, 0.3443, 0.7003], ["Al", 0.8869, 0.1076, 0.7424], ["Al", 0.2635, 0.0419, 0.9072], ["B", 0.4211, 0.9551, 0.8532], ["B", 0.4443, 0.2853, 0.8376], ["B", 0.8419, 0.4094, 0.8428], ["O", 0.4113, 0.3682, 0.8623], ["O", 0.0879, 0.6514, 0.8715], ["O", 0.2504, 0.5849, 0.6591], ["O", 0.72, 0.6935, 0.4928], ["O", 0.6476, 0.54, 0.6882], ["Al", 0.8461, 0.1892, 0.6512], ["O", 0.1141, 0.9382, 0.7808], ["O", 0.4338, 0.4396, 0.9259], ["O", 0.5287, 0.5322, 0.5201], ["B", 0.8902, 0.2095, 0.8194], ["O", 0.0885, 0.927, 0.8494], ["Al", 0.5597, 0.9196, 0.7908], ["O", 0.7355, 0.7768, 0.729], ["B", 0.9542, 0.0085, 0.6202], ["O", 0.2145, 0.1387, 0.6918], ["O", 0.5179, 0.9425, 0.9291], ["O", 0.5404, 0.2333, 0.8405], ["O", 0.6226, 0.1977, 0.746], ["Al", 0.1362, 0.1825, 0.734], ["O", 0.8104, 0.5761, 0.7522], ["Al", 0.1549, 0.234, 0.5752], ["Al", 0.9669, 0.8589, 0.5044], ["Al", 0.1611, 0.0238, 0.6666], ["B", 0.9592, 0.3503, 0.5636], ["O", 0.5453, 0.7544, 0.9455], ["O", 0.5129, 0.0996, 0.6135], ["O", 0.4002, 0.7053, 0.5681], ["O", 0.4061, 0.8476, 0.9769], ["B", 0.8756, 0.8603, 0.5777], ["O", 0.2396, 0.8777, 0.5691], ["O", 0.3751, 0.2214, 0.6361], ["B", 0.5172, 0.9065, 0.5108], ["O", 0.0691, 0.417, 0.6462], ["O", 0.1268, 0.6058, 0.4677], ["B", 0.9913, 0.5152, 0.5322], ["B", 0.6846, 0.7292, 0.816], ["O", 0.6472, 0.1627, 0.99], ["O", 0.5257, 0.1267, 0.9099], ["O", 0.9761, 0.2587, 0.6591], ["B", 0.1369, 0.6103, 0.9601], ["Al", 0.4862, 0.594, 0.8272], ["Al", 0.1297, 0.5428, 0.6304], ["O", 0.5875, 0.0621, 0.676], ["Al", 0.0344, 0.9463, 0.7408], ["O", 0.8637, 0.0702, 0.6221], ["O", 0.7139, 0.0674, 0.8734], ["Al", 0.0757, 0.0716, 0.9398], ["O", 0.1943, 0.5239, 0.9468], ["B", 0.6169, 0.3027, 0.738], ["B", 0.4798, 0.3835, 0.9553], ["O", 0.6057, 0.8429, 0.5074], ["O", 0.6526, 0.9844, 0.7543], ["O", 0.9053, 0.6387, 0.8965], ["B", 0.9034, 0.634, 0.636], ["O", 0.588, 0.6809, 0.8146], ["O", 0.261, 0.9809, 0.6321], ["O", 0.6748, 0.1953, 0.5426], ["O", 0.2556, 0.3867, 0.7779], ["B", 0.0803, 0.6626, 0.4982], ["Al", 0.5048, 0.6166, 0.5635], ["O", 0.6497, 0.7321, 0.648], ["O", 0.1687, 0.5814, 0.7904], ["O", 0.579, 0.5784, 0.608], ["O", 0.4534, 0.4893, 0.7918], ["O", 0.5393, 0.2881, 0.6101], ["O", 0.315, 0.3534, 0.4788], ["O", 0.2179, 0.1956, 0.7743], ["O", 0.9923, 0.6748, 0.7901], ["O", 0.0135, 0.6254, 0.6336], ["Al", 0.705, 0.2679, 0.9592], ["Al", 0.5816, 0.1145, 0.8625], ["B", 0.3074, 0.6759, 0.6711], ["Al", 0.1916, 0.4219, 0.7301], ["B", 0.5764, 0.4318, 0.5281], ["Al", 0.9954, 0.3928, 0.6931], ["O", 0.3591, 0.6495, 0.8125], ["O", 0.5972, 0.376, 0.7689], ["O", 0.3016, 0.481, 0.5288], ["O", 0.8017, 0.1317, 0.7011], ["O", 0.1476, 0.6517, 0.9969], ["Al", 0.3439, 0.8075, 0.5418], ["O", 0.774, 0.8425, 0.5969], ["B", 0.4722, 0.0486, 0.9284], ["O", 0.2592, 0.774, 0.6802], ["Al", 0.7596, 0.8843, 0.7583], ["B", 0.6267, 0.6705, 0.9412], ["O", 0.0454, 0.0328, 0.6404], ["O", 0.4903, 0.4757, 0.7246]]}, "structure_after_r2scan": {"lattice_angstrom": [[12.219, 0.0, 0.0], [0.0, 12.219, 0.0], [0.0, 0.0, 34.136]], "sites_fractional": [["In", 0.9893, 0.0217, 0.4468], ["In", 0.2443, 0.2082, 0.4529], ["In", 0.0139, 0.4984, 0.4374], ["In", 0.2248, 0.7509, 0.4508], ["In", 0.5467, 0.0401, 0.4307], ["In", 0.7368, 0.2582, 0.4332], ["In", 0.4431, 0.4675, 0.4648], ["In", 0.7695, 0.7696, 0.4468], ["As", 0.1367, 0.358, 0.403], ["As", 0.3778, 0.1332, 0.3987], ["As", 0.1216, 0.8876, 0.4041], ["As", 0.3642, 0.6177, 0.4112], ["As", 0.6041, 0.4003, 0.4042], ["As", 0.8685, 0.1269, 0.3974], ["As", 0.6335, 0.8692, 0.3991], ["As", 0.8757, 0.6269, 0.4022], ["In", 0.0023, 0.2526, 0.3569], ["In", 0.2512, 0.9993, 0.3576], ["In", 0.004, 0.755, 0.3587], ["In", 0.2505, 0.4979, 0.3594], ["In", 0.5057, 0.2622, 0.3567], ["In", 0.7505, 0.9965, 0.3545], ["In", 0.4922, 0.7396, 0.3605], ["In", 0.7476, 0.5011, 0.3582], ["As", 0.125, 0.125, 0.3132], ["As", 0.375, 0.375, 0.3132], ["As", 0.125, 0.625, 0.3132], ["As", 0.375, 0.875, 0.3132], ["As", 0.625, 0.125, 0.3132], ["As", 0.875, 0.375, 0.3132], ["As", 0.625, 0.625, 0.3132], ["As", 0.875, 0.875, 0.3132], ["In", 0.0, 0.0, 0.2685], ["In", 0.25, 0.25, 0.2685], ["In", 0.0, 0.5, 0.2685], ["In", 0.25, 0.75, 0.2685], ["In", 0.5, 0.0, 0.2685], ["In", 0.75, 0.25, 0.2685], ["In", 0.5, 0.5, 0.2685], ["In", 0.75, 0.75, 0.2685], ["As", 0.125, 0.375, 0.2237], ["As", 0.375, 0.125, 0.2237], ["As", 0.125, 0.875, 0.2237], ["As", 0.375, 0.625, 0.2237], ["As", 0.625, 0.375, 0.2237], ["As", 0.875, 0.125, 0.2237], ["As", 0.625, 0.875, 0.2237], ["As", 0.875, 0.625, 0.2237], ["In", 0.0, 0.25, 0.179], ["In", 0.25, 0.0, 0.179], ["In", 0.0, 0.75, 0.179], ["In", 0.25, 0.5, 0.179], ["In", 0.5, 0.25, 0.179], ["In", 0.75, 0.0, 0.179], ["In", 0.5, 0.75, 0.179], ["In", 0.75, 0.5, 0.179], ["As", 0.125, 0.125, 0.1342], ["As", 0.375, 0.375, 0.1342], ["As", 0.125, 0.625, 0.1342], ["As", 0.375, 0.875, 0.1342], ["As", 0.625, 0.125, 0.1342], ["As", 0.875, 0.375, 0.1342], ["As", 0.625, 0.625, 0.1342], ["As", 0.875, 0.875, 0.1342], ["In", 0.0042, 0.0003, 0.0886], ["In", 0.241, 0.2527, 0.0885], ["In", 0.9996, 0.5067, 0.0869], ["In", 0.243, 0.7534, 0.0874], ["In", 0.5025, 0.9964, 0.0905], ["In", 0.7528, 0.2473, 0.0924], ["In", 0.4935, 0.5061, 0.0928], ["In", 0.7546, 0.7484, 0.0885], ["As", 0.1166, 0.3755, 0.0415], ["As", 0.3717, 0.1185, 0.0477], ["As", 0.135, 0.8897, 0.0419], ["As", 0.3629, 0.6103, 0.0458], ["As", 0.6325, 0.3888, 0.0554], ["As", 0.867, 0.1204, 0.0472], ["As", 0.6295, 0.8754, 0.0433], ["As", 0.8781, 0.6343, 0.0393], ["In", 0.953, 0.2746, 0.0033], ["In", 0.2933, 0.9802, 0.9955], ["In", 0.0085, 0.7682, 0.9963], ["In", 0.266, 0.4714, 0.9961], ["In", 0.5148, 0.2484, 0.0183], ["In", 0.7333, 0.0207, 0.9983], ["In", 0.5084, 0.7229, 0.0108], ["In", 0.7405, 0.5015, 0.0028], ["O", 0.8161, 0.6319, 0.6073], ["O", 0.8524, 0.4258, 0.697], ["B", 0.5632, 0.4464, 0.6948], ["B", 0.444, 0.4404, 0.886], ["O", 0.8598, 0.3376, 0.4636], ["O", 0.0455, 0.1674, 0.9745], ["O", 0.9599, 0.4621, 0.4988], ["O", 0.4115, 0.3683, 0.9892], ["B", 0.902, 0.3605, 0.4979], ["B", 0.1618, 0.8072, 0.7011], ["O", 0.1237, 0.9162, 0.6996], ["O", 0.63, 0.9685, 0.6197], ["O", 0.7859, 0.008, 0.9352], ["O", 0.0287, 0.6139, 0.5331], ["B", 0.281, 0.2797, 0.7877], ["O", 0.2779, 0.3745, 0.6924], ["O", 0.203, 0.2976, 0.5387], ["O", 0.8071, 0.354, 0.9799], ["O", 0.0209, 0.0946, 0.7335], ["O", 0.007, 0.2875, 0.5907], ["Al", 0.5092, 0.4402, 0.6093], ["O", 0.9566, 0.4618, 0.5679], ["Al", 0.3585, 0.5013, 0.6922], ["O", 0.441, 0.9197, 0.5412], ["O", 0.3738, 0.0777, 0.9453], ["O", 0.0932, 0.153, 0.4729], ["Al", 0.2575, 0.2531, 0.6653], ["Al", 0.0772, 0.6249, 0.7514], ["O", 0.4341, 0.8585, 0.7804], ["O", 0.8398, 0.6542, 0.6758], ["O", 0.0638, 0.5082, 0.7229], ["O", 0.5604, 0.366, 0.5007], ["O", 0.1899, 0.9844, 0.9469], ["O", 0.483, 0.46, 0.6609], ["O", 0.0868, 0.3137, 0.7236], ["Al", 0.7497, 0.7712, 0.6822], ["O", 0.0275, 0.9827, 0.5075], ["O", 0.8566, 0.1948, 0.7836], ["O", 0.8809, 0.9574, 0.7514], ["O", 0.9567, 0.1446, 0.84], ["Al", 0.1029, 0.6806, 0.8241], ["O", 0.4083, 0.6523, 0.6771], ["O", 0.625, 0.1615, 0.4642], ["O", 0.9709, 0.0101, 0.9132], ["Al", 0.3999, 0.0499, 0.5163], ["B", 0.2647, 0.3717, 0.5183], ["O", 0.3891, 0.4963, 0.5884], ["Al", 0.8643, 0.5998, 0.797], ["O", 0.7708, 0.4639, 0.872], ["O", 0.4575, 0.1713, 0.5257], ["Al", 0.3012, 0.5385, 0.7854], ["O", 0.352, 0.0386, 0.8688], ["O", 0.9038, 0.4852, 0.8226], ["Al", 0.3465, 0.7952, 0.8137], ["O", 0.3952, 0.854, 0.8569], ["B", 0.7563, 0.0982, 0.9073], ["Al", 0.0368, 0.0613, 0.866], ["B", 0.2843, 0.496, 0.5725], ["O", 0.8486, 0.3051, 0.8417], ["O", 0.7744, 0.9016, 0.6637], ["O", 0.2734, 0.0687, 0.4955], ["B", 0.4621, 0.2078, 0.6214], ["Al", 0.7795, 0.604, 0.88], ["O", 0.9125, 0.8953, 0.9676], ["Al", 0.6913, 0.6986, 0.6012], ["B", 0.7224, 0.9153, 0.6293], ["O", 0.2809, 0.5446, 0.7338], ["B", 0.0403, 0.3091, 0.6353], ["B", 0.487, 0.8609, 0.9508], ["O", 0.9375, 0.9283, 0.599], ["O", 0.686, 0.8405, 0.8046], ["O", 0.6141, 0.7085, 0.5563], ["O", 0.4803, 0.9753, 0.4807], ["Al", 0.6542, 0.0942, 0.7189], ["O", 0.1041, 0.7426, 0.7248], ["Al", 0.5466, 0.6253, 0.6602], ["O", 0.6109, 0.4205, 0.5669], ["B", 0.6418, 0.7383, 0.5181], ["O", 0.6769, 0.6614, 0.909], ["O", 0.8808, 0.8175, 0.5459], ["O", 0.7681, 0.198, 0.9225], ["B", 0.8918, 0.9638, 0.9379], ["O", 0.3767, 0.2542, 0.8055], ["O", 0.1894, 0.5085, 0.5908], ["O", 0.1942, 0.7998, 0.817], ["O", 0.0537, 0.6769, 0.9405], ["B", 0.0072, 0.6601, 0.9025], ["B", 0.201, 0.9995, 0.5847], ["O", 0.7768, 0.6788, 0.8317], ["O", 0.0733, 0.77, 0.4971], ["Al", 0.1397, 0.0657, 0.5128], ["O", 0.1426, 0.1215, 0.8958], ["B", 0.1314, 0.8987, 0.8157], ["O", 0.9058, 0.3018, 0.5322], ["O", 0.8862, 0.8794, 0.4648], ["O", 0.151, 0.2576, 0.6298], ["O", 0.7529, 0.2852, 0.6256], ["Al", 0.783, 0.5417, 0.7081], ["O", 0.6302, 0.6186, 0.9768], ["O", 0.5209, 0.9978, 0.8367], ["Al", 0.6666, 0.2818, 0.5871], ["Al", 0.5822, 0.2174, 0.5102], ["O", 0.4885, 0.535, 0.8745], ["B", 0.5092, 0.4495, 0.7638], ["B", 0.5712, 0.0464, 0.6397], ["O", 0.583, 0.3542, 0.9566], ["O", 0.3186, 0.7884, 0.4959], ["O", 0.1506, 0.0959, 0.5655], ["O", 0.6084, 0.3439, 0.7016], ["Al", 0.8801, 0.1117, 0.7447], ["Al", 0.268, 0.0548, 0.9085], ["B", 0.4198, 0.961, 0.8545], ["B", 0.4467, 0.2835, 0.8353], ["B", 0.8403, 0.4166, 0.845], ["O", 0.4079, 0.3607, 0.8613], ["O", 0.076, 0.664, 0.872], ["O", 0.2375, 0.5887, 0.6605], ["O", 0.7198, 0.6902, 0.4971], ["O", 0.6379, 0.5404, 0.69], ["Al", 0.8316, 0.1992, 0.6544], ["O", 0.1072, 0.9357, 0.7802], ["O", 0.4214, 0.4281, 0.9254], ["O", 0.5106, 0.5379, 0.523], ["B", 0.8876, 0.2164, 0.8215], ["O", 0.0969, 0.9424, 0.8494], ["Al", 0.556, 0.9209, 0.7921], ["O", 0.7294, 0.7795, 0.7305], ["B", 0.9295, 0.0175, 0.6248], ["O", 0.2057, 0.1375, 0.6917], ["O", 0.5225, 0.9523, 0.9325], ["O", 0.5438, 0.2343, 0.839], ["O", 0.6124, 0.1997, 0.7481], ["Al", 0.1321, 0.1828, 0.7346], ["O", 0.7935, 0.5785, 0.7556], ["Al", 0.145, 0.2351, 0.579], ["Al", 0.963, 0.8574, 0.5081], ["Al", 0.1458, 0.0266, 0.6641], ["B", 0.9496, 0.3505, 0.5645], ["O", 0.5433, 0.7621, 0.9469], ["O", 0.5012, 0.1046, 0.6163], ["O", 0.3746, 0.7141, 0.5712], ["O", 0.407, 0.856, 0.9789], ["B", 0.8628, 0.8648, 0.5804], ["O", 0.2256, 0.9211, 0.5583], ["O", 0.3615, 0.2313, 0.6335], ["B", 0.5023, 0.8952, 0.5076], ["O", 0.0576, 0.4198, 0.6489], ["O", 0.1222, 0.6036, 0.4699], ["B", 0.9818, 0.5157, 0.5343], ["B", 0.682, 0.7322, 0.8186], ["O", 0.6448, 0.1656, 0.9892], ["O", 0.5319, 0.133, 0.9098], ["O", 0.9639, 0.2631, 0.6614], ["B", 0.1339, 0.6161, 0.9615], ["Al", 0.4828, 0.5949, 0.8298], ["Al", 0.116, 0.5457, 0.6327], ["O", 0.5797, 0.0665, 0.678], ["Al", 0.0274, 0.9502, 0.7405], ["O", 0.8411, 0.0827, 0.6239], ["O", 0.7179, 0.0715, 0.8719], ["Al", 0.0793, 0.0757, 0.9409], ["O", 0.1927, 0.5322, 0.9468], ["B", 0.6084, 0.3045, 0.7396], ["B", 0.4749, 0.3837, 0.9556], ["O", 0.5797, 0.8199, 0.5004], ["O", 0.6469, 0.9866, 0.7559], ["O", 0.8992, 0.6465, 0.902], ["B", 0.8889, 0.634, 0.6375], ["O", 0.5858, 0.6827, 0.8197], ["O", 0.2234, 0.0022, 0.6227], ["O", 0.6818, 0.2129, 0.5447], ["O", 0.2515, 0.3895, 0.7797], ["B", 0.0744, 0.6604, 0.5002], ["Al", 0.4809, 0.6263, 0.566], ["O", 0.6389, 0.7339, 0.6501], ["O", 0.1646, 0.587, 0.7924], ["O", 0.5618, 0.5872, 0.6094], ["O", 0.4485, 0.4949, 0.7928], ["O", 0.5296, 0.2935, 0.61], ["O", 0.311, 0.3492, 0.482], ["O", 0.2178, 0.1979, 0.7737], ["O", 0.9874, 0.6789, 0.7897], ["O", 0.9993, 0.6267, 0.6348], ["Al", 0.7009, 0.2708, 0.9579], ["Al", 0.5845, 0.1174, 0.862], ["B", 0.2972, 0.6791, 0.6714], ["Al", 0.1849, 0.4228, 0.7322], ["B", 0.5658, 0.4409, 0.5308], ["Al", 0.9868, 0.3945, 0.6964], ["O", 0.3552, 0.6517, 0.816], ["O", 0.5916, 0.3801, 0.7702], ["O", 0.2853, 0.4744, 0.532], ["O", 0.7929, 0.1376, 0.7039], ["O", 0.1392, 0.6491, 0.9994], ["Al", 0.3253, 0.8221, 0.5446], ["O", 0.7585, 0.8441, 0.5976], ["B", 0.477, 0.0582, 0.9296], ["O", 0.2534, 0.7794, 0.6797], ["Al", 0.7545, 0.8871, 0.7594], ["B", 0.6231, 0.6772, 0.9416], ["O", 0.0142, 0.0383, 0.649], ["O", 0.4805, 0.4752, 0.7258]]}, "definitions": "The barrier for holes is the channel's valence edge less the insulator's, and that for electrons is the insulator's conduction edge less the channel's. By our own rule, the glass's valence edge passes over one filled level for every 20 anions, which in oxides usually puts it 0.2 to 0.7 eV under the highest, and with nitrogen can put it further. Its conduction edge passes over up to as many empty levels that are spread over fewer than ten atoms.", "run_times": ["r²SCAN and HSE06 on the channel's crystal in our DFT code (8 atoms): 52 s on 16 vCPUs (AMD EPYC).", "melt, quench and vibrations of the glass with PET-MAD, 6 runs (130 atoms): 977 to 2,703 s each on 4 vCPUs (AMD EPYC, Intel Xeon).", "r²SCAN relaxation of the glass in our DFT code, 6 runs (130 atoms): 220 to 573 s each on 16 vCPUs (AMD EPYC, Intel Xeon).", "levels of the glass in our DFT code, once with HSE06 and twice with dielectric-dependent PBE0, 6 runs (130 atoms): 246 to 554 s each on 16 vCPUs (AMD EPYC, Intel Xeon).", "melt and quench of the insulator on the channel with PET-MAD, 10 runs (290 atoms): 828 to 1,614 s each on 16 vCPUs (AMD EPYC, Intel Xeon).", "r²SCAN relaxation of the stack in our DFT code, 10 runs (290 atoms): 211 to 567 s each on 16 vCPUs (AMD EPYC, Intel Xeon)."]}